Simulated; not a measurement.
{"material": "amorphous SiO₂/largely crystalline HfO₂ with an oxide layer of 75% Ti and 25% Nb", "family": "dipole layers between amorphous silica and largely crystalline hafnia", "design": {"dopant": "Ti", "codopant": "Nb", "share": 25}, "added_cations_1e14_per_cm2": {"Nb": 1.81, "Ti": 5.44}, "method": "Learned potentials made this structure. NEP89 quenched the two films, and PET-MAD relaxed them, and then, with every mass set to 25 u, melted the middle of the stack at 5000 K, held it at 3200 K for 4.5 ps, cooled it to 1400 K in 9 ps and then to 100 K, and relaxed it. r²SCAN at 500 eV (PAW, Γ point, dipole correction) then relaxed it for up to 12 steps, towards 0.12 eV/Å. Atoms tagged 0 stayed where the potentials put them, and those tagged 2 moved as one body. The undoped stacks' and crystalline oxides' values were calculated beforehand in the DFT code, with the same PAW files. A threshold shift is the vacuum step of a blank, which is the same stack with a layer of HfO₂, less this stack's.", "check_against_measurements": "This method missed its check: for six elements, differences between mean shifts were 0.32 V off, where 0.25 was allowed and predicting no change gives 0.44. That supports a large change's direction, and not its size. The other quantities are unchecked. No measured shift was compared for Nb. Measured with Ti alone, in other stacks: about +0.25 V for 1 nm of its oxide (Maeng et al., Applied Physics Letters 96, 082905, 2010).", "limits": "There is no silicon channel, gate metal or fixed charge, and the layer was put at the interface by hand. The potentials have no explicit long-range electrostatics. PET-MAD's energies favour large dipoles more than r²SCAN's do, so it probably exaggerates differences between layers. The slab's free faces can set its gap. The melt's height is fixed by an assumed volume for each oxide, which the added thickness mostly repeats.", "note": "This is one small glass. Its step scatters from glass to glass by 0.6 to 1.2 V, depending on the layer, so only the mean of many is a prediction. A state's shares are as the DFT code divides it among the atoms, and another division would give other shares.", "zero_of_the_shifts": "The blank only adds HfO₂ to HfO₂, which should shift nothing, yet its vacuum step lies 0.26 ± 0.05 V from that of the stack with no layer, for an unknown cause. So the zero of these shifts is unsure by about that much, and those from the blank were mostly more negative than the measured ones. This layer's mean shift is negative from the blank and positive from the stack with no layer, so the calculation doesn't show which way it moves a threshold.", "threshold_shift_of_all_cells_V": {"mean": -0.107, "standard_error": 0.066, "cells": 125, "mean_from_the_stack_with_no_layer": 0.155}, "r2SCAN": {"vacuum_step_hafnia_less_silica_eV": -2.125, "slab_gap_eV": 3.51, "highest_filled_state_shares": {"Si": 0.02, "O": 0.96, "Hf": 0.0, "Ti": 0.01, "Nb": 0.0}, "lowest_empty_state_shares": {"Si": 0.01, "O": 0.22, "Hf": 0.02, "Ti": 0.63, "Nb": 0.12}, "threshold_shift_V": 0.15, "largest_force_left_eV_per_angstrom": 0.104, "dopants": {"Nb": {"effective_coordination_number": 4.56, "oxygen_bond_angstrom": 1.922, "share_of_its_oxygens_on_Si": 0.1, "share_of_its_oxygens_on_Hf": 0.7}, "Ti": {"effective_coordination_number": 4.22, "oxygen_bond_angstrom": 1.875, "share_of_its_oxygens_on_Si": 0.46, "share_of_its_oxygens_on_Hf": 0.33}}, "Si_O_Si_bridges": 42, "oxygens_on_one_Si": 12, "O_O_bonds": 0}, "structure_from_the_learned_potentials": {"cell_angstrom": [10.5, 10.5, 29.0], "elements": "Si Si O O O Si O Si Si O O Si O O Si O O O O O O Si O O Si Si Si Si O O O Si O O O O Si O Si O O O O O Si O O O Si O O Si O Si O O Si O O O Si O Si O O O O O Si O Si O O O O Hf O Hf O Hf O O Hf O Hf Hf O O Hf O O O Hf O Hf O Hf O O O Hf O Hf O Hf Hf O Hf O O O O O O O O O O O O Hf O O O O Hf Hf O O Hf O O O Hf Hf Hf O Hf O O Hf O O O O O O O Ti O Nb Ti O O O O O Ti Nb O Ti Ti O O Ti O O O O", "tags": "0110110001000111101101101011110110011101111111001001001110100000110001002121111122221222211212122111112211122121112121212212121212222122211122111111111111111111111111111", "positions_angstrom": [[5.265, 9.789, 6.168], [7.545, 5.768, 9.178], [0.287, 0.31, 14.491], [4.364, 3.748, 6.573], [8.64, 5.336, 10.299], [2.185, 4.988, 14.58], [2.082, 4.79, 7.223], [4.171, 7.804, 8.181], [0.012, 1.104, 6.895], [3.929, 9.606, 11.762], [4.382, 6.175, 7.9], [0.307, 8.926, 5.903], [2.952, 1.602, 7.378], [10.387, 3.085, 14.11], [9.094, 8.307, 11.487], [6.556, 5.253, 12.256], [6.426, 6.643, 9.966], [5.263, 8.869, 7.545], [8.249, 2.556, 12.764], [9.173, 8.238, 9.82], [6.665, 4.502, 8.693], [3.735, 8.092, 11.272], [1.788, 2.929, 9.114], [0.81, 10.486, 6.006], [1.611, 10.385, 13.694], [8.231, 9.89, 6.14], [1.098, 6.594, 12.006], [7.655, 6.114, 13.07], [2.98, 3.651, 14.151], [1.604, 0.335, 12.136], [0.596, 0.721, 8.393], [6.691, 2.298, 12.333], [8.93, 5.123, 13.256], [3.448, 6.298, 5.532], [4.139, 8.991, 5.242], [4.418, 8.281, 14.415], [3.075, 0.457, 11.436], [6.58, 2.634, 10.756], [2.056, 1.378, 8.711], [2.288, 7.544, 11.561], [0.816, 5.739, 10.667], [7.391, 9.702, 18.323], [7.868, 7.46, 12.191], [5.663, 3.026, 13.328], [10.143, 4.729, 10.275], [3.833, 1.714, 12.059], [1.498, 8.148, 5.112], [10.365, 4.466, 8.7], [9.466, 3.621, 12.896], [6.758, 9.815, 5.481], [2.825, 8.132, 7.323], [5.799, 3.472, 9.616], [8.307, 6.558, 7.992], [2.994, 7.885, 5.715], [3.985, 8.125, 9.695], [2.849, 0.562, 9.833], [5.571, 5.848, 11.122], [8.932, 0.849, 6.532], [10.342, 7.568, 12.197], [9.318, 9.075, 5.214], [3.603, 5.219, 6.793], [0.397, 2.699, 6.784], [4.455, 2.186, 7.179], [5.073, 0.924, 6.342], [4.839, 4.543, 10.437], [10.173, 3.589, 11.429], [5.297, 2.321, 8.578], [10.45, 8.149, 7.322], [1.056, 3.74, 7.893], [4.71, 6.963, 11.885], [9.045, 8.014, 8.151], [8.076, 9.159, 7.573], [2.053, 5.801, 23.828], [5.376, 9.689, 16.443], [9.049, 5.801, 23.825], [9.15, 8.669, 18.421], [1.388, 5.594, 13.261], [3.736, 6.04, 19.7], [0.528, 7.308, 18.109], [7.268, 0.834, 19.684], [9.042, 2.991, 23.884], [2.047, 0.55, 23.834], [0.3, 1.842, 23.462], [0.304, 0.589, 21.879], [8.932, 3.486, 18.383], [9.055, 9.68, 22.365], [9.054, 0.552, 23.836], [0.299, 3.315, 22.076], [3.801, 7.091, 23.46], [5.53, 2.023, 19.941], [3.745, 7.574, 18.288], [5.55, 8.24, 23.888], [7.331, 6.106, 19.902], [5.546, 0.55, 23.821], [2.092, 8.746, 18.521], [7.308, 0.583, 21.878], [2.052, 4.428, 22.357], [9.078, 4.664, 20.214], [2.046, 4.782, 20.271], [3.701, 10.205, 18.247], [5.485, 3.542, 18.338], [5.494, 10.008, 20.116], [9.046, 4.426, 22.359], [7.287, 5.837, 21.878], [0.443, 6.016, 19.843], [3.766, 1.03, 19.754], [7.233, 2.337, 18.174], [5.544, 4.43, 22.361], [2.053, 2.993, 23.885], [8.886, 4.754, 16.309], [2.051, 8.243, 23.886], [9.021, 7.244, 19.818], [2.042, 10.036, 20.209], [1.812, 2.048, 19.408], [7.305, 8.561, 22.076], [9.115, 1.966, 19.792], [5.546, 5.798, 23.839], [9.064, 9.948, 20.234], [3.789, 0.581, 21.873], [0.306, 4.743, 18.235], [5.551, 9.672, 22.357], [5.543, 2.991, 23.885], [2.044, 7.298, 20.059], [3.802, 8.557, 22.068], [0.7, 7.107, 15.44], [3.796, 1.841, 23.454], [2.013, 3.289, 17.721], [3.798, 3.305, 22.06], [5.499, 4.729, 20.13], [7.3, 7.09, 23.462], [0.304, 8.561, 22.066], [0.305, 5.838, 21.873], [7.293, 3.311, 22.066], [0.252, 0.767, 19.779], [0.304, 7.094, 23.456], [2.052, 9.679, 22.359], [3.805, 5.834, 21.876], [5.404, 8.813, 18.346], [1.984, 1.745, 16.432], [2.457, 9.119, 16.444], [7.296, 1.844, 23.456], [9.056, 8.241, 23.888], [8.779, 7.227, 16.988], [5.926, 4.371, 16.433], [0.258, 9.914, 18.251], [8.574, 1.266, 15.105], [1.786, 8.783, 13.744], [6.154, 7.28, 16.887], [8.173, 0.176, 13.545], [7.066, 6.494, 14.571], [6.004, 8.375, 15.262], [4.087, 2.271, 13.839], [2.954, 0.55, 14.379], [6.648, 0.706, 12.711], [7.352, 4.973, 18.294], [8.991, 9.806, 12.109], [7.441, 9.299, 14.457], [2.57, 7.923, 15.086], [10.365, 6.061, 16.622], [3.149, 6.165, 15.104], [3.492, 0.676, 16.309], [7.144, 5.608, 16.362], [10.241, 2.385, 17.303], [3.608, 4.68, 18.199], [10.214, 1.815, 15.435], [3.922, 2.225, 17.984], [1.319, 4.595, 15.959], [4.695, 1.707, 15.547], [5.778, 7.288, 19.708]]}, "structure_after_r2SCAN": {"cell_angstrom": [10.5, 10.5, 29.0], "elements": "Si Si O O O Si O Si Si O O Si O O Si O O O O O O Si O O Si Si Si Si O O O Si O O O O Si O Si O O O O O Si O O O Si O O Si O Si O O Si O O O Si O Si O O O O O Si O Si O O O O Hf O Hf O Hf O O Hf O Hf Hf O O Hf O O O Hf O Hf O Hf O O O Hf O Hf O Hf Hf O Hf O O O O O O O O O O O O Hf O O O O Hf Hf O O Hf O O O Hf Hf Hf O Hf O O Hf O O O O O O O Ti O Nb Ti O O O O O Ti Nb O Ti Ti O O Ti O O O O", "tags": "0110110001000111101101101011110110011101111111001001001110100000110001002121111122221222211212122111112211122121112121212212121212222122211122111111111111111111111111111", "positions_angstrom": [[5.265, 9.789, 6.168], [7.523, 5.783, 9.17], [0.254, 0.482, 14.342], [4.364, 3.748, 6.573], [8.617, 5.365, 10.293], [2.154, 5.134, 14.501], [2.082, 4.79, 7.223], [4.171, 7.804, 8.181], [0.012, 1.104, 6.895], [3.965, 9.652, 11.748], [4.382, 6.175, 7.9], [0.307, 8.926, 5.903], [2.952, 1.602, 7.378], [10.385, 3.241, 14.123], [9.076, 8.416, 11.456], [6.549, 5.328, 12.223], [6.388, 6.659, 9.937], [5.263, 8.869, 7.545], [8.263, 2.659, 12.798], [9.167, 8.29, 9.806], [6.665, 4.502, 8.693], [3.728, 8.14, 11.252], [1.786, 2.928, 9.118], [0.81, 10.486, 6.006], [1.599, 10.539, 13.599], [8.231, 9.89, 6.14], [1.062, 6.713, 11.937], [7.622, 6.235, 13.01], [2.944, 3.799, 14.052], [1.653, 0.468, 12.045], [0.596, 0.721, 8.393], [6.719, 2.375, 12.331], [8.905, 5.256, 13.242], [3.448, 6.298, 5.532], [4.139, 8.991, 5.242], [4.404, 8.426, 14.293], [3.145, 0.512, 11.38], [6.622, 2.665, 10.748], [2.056, 1.378, 8.711], [2.244, 7.672, 11.496], [0.771, 5.852, 10.607], [7.256, 9.997, 18.174], [7.835, 7.576, 12.135], [5.68, 3.144, 13.287], [10.13, 4.791, 10.256], [3.916, 1.778, 11.976], [1.498, 8.148, 5.112], [10.365, 4.466, 8.7], [9.46, 3.753, 12.901], [6.758, 9.815, 5.481], [2.825, 8.132, 7.323], [5.801, 3.473, 9.61], [8.307, 6.558, 7.992], [2.994, 7.885, 5.715], [4.0, 8.161, 9.686], [2.91, 0.564, 9.785], [5.531, 5.862, 11.09], [8.932, 0.849, 6.532], [10.309, 7.671, 12.18], [9.318, 9.075, 5.214], [3.603, 5.219, 6.793], [0.397, 2.699, 6.784], [4.455, 2.186, 7.179], [5.073, 0.924, 6.342], [4.827, 4.532, 10.432], [10.185, 3.688, 11.448], [5.297, 2.321, 8.578], [10.45, 8.149, 7.322], [1.056, 3.74, 7.893], [4.636, 6.951, 11.858], [9.045, 8.014, 8.151], [8.076, 9.159, 7.573], [1.904, 6.158, 23.679], [5.24, 9.918, 16.292], [8.9, 6.158, 23.676], [9.018, 8.988, 18.236], [1.354, 5.715, 13.188], [3.59, 6.326, 19.563], [0.414, 7.606, 17.95], [7.143, 1.149, 19.532], [8.893, 3.348, 23.735], [1.898, 0.907, 23.685], [0.151, 2.199, 23.313], [0.154, 0.946, 21.73], [8.814, 3.793, 18.264], [8.906, 10.037, 22.216], [8.904, 0.909, 23.687], [0.15, 3.672, 21.927], [3.652, 7.447, 23.312], [5.388, 2.344, 19.785], [3.629, 7.862, 18.185], [5.401, 8.597, 23.739], [7.194, 6.423, 19.753], [5.397, 0.907, 23.672], [1.958, 9.036, 18.381], [7.159, 0.94, 21.729], [1.902, 4.785, 22.208], [8.939, 4.997, 20.068], [1.895, 5.118, 20.135], [3.576, 10.485, 18.113], [5.347, 3.831, 18.211], [5.356, 10.334, 19.975], [8.897, 4.783, 22.21], [7.138, 6.194, 21.729], [0.302, 6.352, 19.696], [3.62, 1.338, 19.608], [7.123, 2.623, 18.036], [5.394, 4.787, 22.212], [1.904, 3.35, 23.736], [8.772, 4.965, 16.239], [1.902, 8.6, 23.738], [8.875, 7.57, 19.632], [1.893, 10.36, 20.059], [1.719, 2.362, 19.32], [7.156, 8.918, 21.927], [8.972, 2.294, 19.69], [5.397, 6.155, 23.69], [8.939, 10.277, 20.068], [3.64, 0.938, 21.724], [0.168, 5.06, 18.105], [5.402, 10.029, 22.208], [5.394, 3.348, 23.736], [1.896, 7.626, 19.924], [3.653, 8.914, 21.919], [0.652, 7.292, 15.305], [3.646, 2.198, 23.305], [1.883, 3.519, 17.564], [3.649, 3.662, 21.911], [5.358, 5.061, 20.0], [7.151, 7.447, 23.314], [0.154, 8.918, 21.917], [0.156, 6.195, 21.724], [7.144, 3.668, 21.917], [0.114, 1.103, 19.6], [0.154, 7.451, 23.307], [1.903, 10.036, 22.21], [3.656, 6.191, 21.728], [5.274, 9.114, 18.231], [1.853, 1.912, 16.311], [2.37, 9.299, 16.321], [7.147, 2.201, 23.308], [8.907, 8.598, 23.739], [8.694, 7.498, 16.813], [5.794, 4.597, 16.293], [0.128, 10.222, 18.081], [8.631, 1.372, 15.182], [1.776, 8.94, 13.656], [6.065, 7.516, 16.784], [8.255, 0.307, 13.55], [7.006, 6.673, 14.483], [5.964, 8.585, 15.168], [4.077, 2.43, 13.735], [2.931, 0.718, 14.3], [6.693, 0.797, 12.75], [7.193, 5.24, 18.177], [8.997, 9.917, 12.084], [7.501, 9.443, 14.463], [2.56, 8.078, 14.991], [10.251, 6.328, 16.494], [3.12, 6.312, 15.024], [3.44, 0.889, 16.196], [7.026, 5.817, 16.249], [10.23, 2.636, 17.316], [3.479, 4.944, 18.094], [10.266, 1.96, 15.434], [3.788, 2.493, 17.816], [1.262, 4.775, 15.87], [4.656, 1.917, 15.463], [5.678, 7.631, 19.588]]}, "run_times": ["melt and quench of 2 cells with the learned potential PET-MAD, 64 runs (169 atoms): 2,472 to 5,498 s each on 4 vCPUs (AMD EPYC, Intel Xeon).", "r²SCAN relaxation, 127 runs (169 atoms): 113 to 826 s each on 16 vCPUs (AMD EPYC, Intel Xeon).", "HSE06 single point, 4 runs (169 atoms): 507 to 950 s each on 16 vCPUs (AMD EPYC, Intel Xeon)."]}